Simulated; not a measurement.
{"formula": "Pd2SBr2", "space_group": "I4_1/amd", "property": "spin–orbit splittings at the band edges", "method": {"name": "r²SCAN with spin–orbit coupling", "program": "dft", "known_error": "In our tests on 11 semiconductors with no atom heavier than tellurium, r²SCAN's split-off energies were typically 5% under the measured ones (in Carrier and Wei, arXiv:cond-mat/0403409), while its gaps are usually too narrow, and its spin splittings have had only one test against measurement (Sakano et al., arXiv:1205.3005)."}, "notes": ["The bands, and so the gap, were made self-consistent with spin–orbit coupling, with no atom moved.", "The crystal has an inversion, which with time reversal keeps every level twofold, so no band's spins are split.", "Coordinates of k are in the reciprocal axes of the conventional cell."], "caution": "The crystal's structure or ground state is in some doubt; see the notes after the results.", "structure": {"origin_choice": 2, "cell": {"a": 6.989, "c": 11.717}, "sites": [["Pd", "8c", 0, 0, 0], ["S", "4a", 0, 0.75, 0.125], ["Br", "8e", 0, 0.25, 0.1502]], "relaxed_in": "r²SCAN+rVV10", "starting_structure": "a calculated one, made by putting other elements into a structure from the Materials Project or the Crystallography Open Database and relaxing it with the learned potential PET-OMat"}, "values": {"r²SCAN_gap_without_the_coupling_eV": 1.04, "r²SCAN_gap_with_the_coupling_eV": 1.04, "valence_top_at": "near k = (0.05, 0, 1)", "conduction_bottom_at": "near k = (0.42, 0, 0)", "valence_spin_splitting_meV": 0, "valence_spin_splitting_coefficient_α_eV_Å": 0, "conduction_spin_splitting_meV": 0, "conduction_spin_splitting_coefficient_α_eV_Å": 0}, "ground_state": {"method": "r²SCAN+rVV10", "program": "dft", "energy_above_hull_meV_per_atom": 62, "magnetic_order": "none"}, "notes_on_the_results": {"notes": ["Without the coupling, neither edge is a threefold level that lies clear of the other bands, so no split-off energy is given.", "The remaining notes are on the crystal's structure and ground state.", "In our tests on compounds of Rh, Ir, Pd, Pt or Au with oxygen or a halogen, so narrow a gap in r²SCAN+rVV10 was typically 45 to 65% narrower than HSE06's, which may itself be too wide."]}, "run_times": {"this_property": ["r²SCAN single point, 2 runs (10 atoms): 9 s (32 k-points) and 19 s (128 k-points) on 4 vCPUs (Intel Xeon).", "r²SCAN single point with band energies, 2 runs (10 atoms, 32 k-points): 14 s (bands at 12 k-points) and 16 s (bands at 43 k-points) on 4 vCPUs (Intel Xeon).", "r²SCAN+SOC single point with band energies (10 atoms, 32 k-points, with a search for the band edges over many further k-points): 5 s on 16 vCPUs (AMD EPYC).", "Together these used 5.2 vCPU-minutes."]}}